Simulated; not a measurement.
{"formula": "Ca2YTaO6", "space_group": "Pc", "property": "band gap under pressure", "method": {"name": "r²SCAN, from cells of slightly less and more volume with the shape and atoms relaxed, at 0 K", "program": "dft", "known_error": "In our tests of r²SCAN on nine mostly stiff crystals without moments, the gap's dE/d ln V was on average 1.0 eV from the measured one and its dE/dP 7 meV per GPa, though a soft crystal's error per GPa can be many times that."}, "notes": ["The slopes leave out spin–orbit coupling, which can change them.", "The remaining notes are on the crystal's structure and ground state.", "In a wide-gap oxide of Ti, V, Nb, Ta, Mo or W, the gap in r²SCAN is typically 0 to 15% below the measured edge of absorption, by our tests."], "caution": "Some of these results are doubtful; see the notes after them.", "values": {"gap_slope_with_pressure_meV_per_GPa": 12.6, "gap_slope_with_log_volume_eV": -1.63, "least_direct_gap_slope_with_log_volume_eV": null, "hydrostatic_bulk_modulus_GPa": 129}, "structure": {"cell": {"a": 5.54, "b": 5.838, "c": 9.725, "beta": 124.04}, "sites": [["Ca", "2a", 0, 0.1978, 0], ["Ca", "2a", 0.2318, 0.2483, 0.7465], ["Y", "2a", 0.4541, 0.3093, 0.4827], ["Ta", "2a", 0.7346, 0.2425, 0.2492], ["O", "2a", 0.0921, 0.0699, 0.3127], ["O", "2a", 0.3939, 0.4144, 0.2074], ["O", "2a", 0.5113, 0.0538, 0.6743], ["O", "2a", 0.6227, 0.3191, 0.0226], ["O", "2a", 0.8268, 0.182, 0.4792], ["O", "2a", 1.0003, 0.485, 0.8339]], "relaxed_in": "r²SCAN", "starting_structure": "a guess, made by putting other elements into another crystal's structure, and relaxing or resizing it with learned potentials"}, "ground_state": {"method": "r²SCAN", "program": "dft", "energy_above_hull_meV_per_atom": 15, "band_gap_eV": 4.97, "band_gap_with_spin_orbit_eV": 4.93, "magnetic_order": "none"}, "notes_on_the_results": {"notes": ["With 2% less and more volume (steps of 0.02 in ln V), and the shape and atoms relaxed, the pressure changes by +2.71 and −2.46 GPa, which is a bulk modulus of 129 GPa. Each 1% of volume changes a by 0.34%, b by 0.21% and c by 0.43%, and the angles too.", "The r²SCAN gap changes by +32 meV when squeezed and by −34 meV when stretched, so dE/d ln V is −1.63 eV and dE/dP is 12.6 meV per GPa.", "The least direct gap changes by +27 meV when squeezed and by −74 meV when stretched. Those make no single slope. The squeezed side alone gives a dE/d ln V of −1.34 eV and the stretched side −3.68, and neither counts as a result.", "The remaining notes are on the crystal's structure and ground state.", "Another structure of this formula, one from Alexandria in space group P2_1/c, lies 13 meV per atom below the crystal."]}, "run_times": {"this_property": ["r²SCAN relaxation in a fixed cell, 9 runs (20 atoms, 150 k-points): from 27 s (3 steps) to 45 s (6 steps) on 16 vCPUs (AMD EPYC), summing to 5.2 min.", "r²SCAN single point with band energies, 3 runs (20 atoms, 36 k-points, bands at 58 k-points): 14 to 21 s each on 16 vCPUs (AMD EPYC), summing to 50 s.", "Together these used 97 vCPU-minutes."]}}